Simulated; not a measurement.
{"formula": "ErNiSi3", "space_group": "Cmmm", "property": "Seebeck coefficient against doping and temperature", "of": {"carriers": "holes"}, "method": {"name": "Boltzmann equation at a constant relaxation time, on HSE06's bands without spin–orbit coupling, as our own script fitted them to its levels and r²SCAN's", "program": "Our DFT code and BoltzTraP2 26.3.1", "known_error": "In our tests on five undoped semimetals at 300 K, it had the wrong sign in two, and missed the measured coefficients by 8 to 79 μV/K, while it gave another, Fe₂VAl, a false gap of about 1 eV. In later tests with our DFT code on ScAs and WSi₂, whose bands overlap by over 1 eV, it had the right signs, and missed their small coefficients by up to 7 μV/K. Our only test on a doped crystal whose bands overlap by over 0.1 eV in r²SCAN was Cu₃SbSe₄, which is really a semiconductor, and there it missed measured coefficients by up to 370 μV/K. Those tests were with spin–orbit coupling."}, "notes": ["Each mass is that of one parabolic band with as many holes and the same conductivity or Seebeck coefficient. Those are of the holes alone, and count the undoped crystal's own among them. The Seebeck mass is null where no such band was found.", "The values without an axis are for grains of all orientations side by side.", "While one sign of carrier conducts, the coefficient depends on how the relaxation time changes with energy, and not on its length. The second set of values has scattering in proportion to the density of states, which in doped crystals missed measurements by more, nearly always falling short, and sometimes had the wrong sign. Among undoped semimetals it had the measured sign in CoSi, NbP, NbAs, TaAs and ScAs, but on r²SCAN's bands not in Fe₂VAl.", "Doping only moves the Fermi level in the static crystal's bands, which is crude at 10²¹ per cm³. Phonon drag and polarons are left out, and whether the crystal can be so doped or so heated isn't calculated.", "The remaining notes are on the crystal's structure and ground state.", "Er is calculated as trivalent, with its 4f electrons held in the core, so their moment and levels are left out. Its PAW file is pslibrary's, regenerated with an added f projector that was set by agreement with VASP."], "caution": "Some of these results are doubtful; see the notes after them.", "values": {"seebeck_coefficient_microvolt_per_K": null}, "structure": {"cell": {"a": 3.899, "b": 20.847, "c": 3.918}, "sites": [["Er", "4i", 0, 0.1688, 0], ["Ni", "4j", 0, 0.3894, 0.5], ["Si", "4i", 0, 0.4436, 0], ["Si", "4j", 0, 0.0565, 0.5], ["Si", "4j", 0, 0.2822, 0.5]], "relaxed_in": "r²SCAN", "starting_structure": "a measured one from the Crystallography Open Database"}, "ground_state": {"method": "r²SCAN", "program": "our DFT code", "energy_above_hull_meV_per_atom": 0, "magnetic_order_without_4f_moments": "none"}, "notes_on_the_results": {"notes": ["The interpolation misses further points by about 16 meV, which is more than our check allows. So the figures are only a guide, and aren't counted as this crystal's values.", "The bands are r²SCAN's, corrected by a fit to HSE06's own levels at 90 k-points. Near the edges the fit misses a point that is left out of it by about 14 meV, on average.", "The bands have an overlap of 3.09 eV, against an overlap of 2.44 eV in r²SCAN. A narrow gap or an overlap can change much with the method, and these results with it. The 4f electrons of Er are held in the core. That leaves out their moments, which would scatter the carriers, and their levels, which may lie in the gap and trap them.", "Within 0.3 eV of their top, the valence bands have maxima at a point near k = (0.24, 0.01, 0.04) (4 valleys), at a point near k = (0.11, 0.99, 0.24) (4 valleys, 0.14 eV lower) and at a point near k = (0, 1, 0.17) (2 valleys, 0.24 eV lower). Here k is in the reciprocal axes of the conventional cell. Valleys with a barrier of under 15 meV between them count as one.", "These bands leave out spin–orbit coupling, which our DFT code can't give with the PAW files that we made to hold 4f in the core. It would change the coefficient wherever it splits or moves a band's edge. In VASP's r²SCAN, the bands have an overlap of 2.44 eV with it, and an overlap of 2.30 eV without.", "BoltzTraP2 interpolated the bands from 840 k-points that symmetry leaves distinct, and misses further points in and around the overlap by about 16 meV.", "If the real crystal has a gap, even HSE06 may leave it too narrow or closed, since the structure was relaxed without one, which can move the bonds that set it.", "The undoped crystal's own electrons and holes change the coefficient by 10 μV/K or more up to 10²¹ per cm³ at 300 K, up to 10²¹ at 600 K and up to 10²¹ at 900 K, and the second set's often at heavier doping and lower temperature too. Those values, of which some even have their sign reversed, hang on the overlap, and on giving electrons and holes the same relaxation time.", "The undoped values hang on the overlap, and the coefficient above all on the assumption that electrons and holes have the same relaxation time. At 600 and 900 K the two sets disagree even in its sign, so the bands alone don't settle it.", "The highest power factor is sought among the dopings of 10¹⁷ to 10²¹ per cm³ that give the coefficient the carriers' own sign, and leave the Fermi level within 0.5 eV of the overlap. At 300, 600 and 900 K it is still rising at one of those limits. At 300, 600 and 900 K its coefficient is under 100 μV/K in size, so the carriers' own conduction of heat would leave a poor thermoelectric."]}, "run_times": {"this_property": ["Our DFT code, r²SCAN single point with band energies, 6 runs (10 atoms, 432 k-points): from 9 s (bands at 139 k-points) to 12 s (bands at 261 k-points) on 16 vCPUs (AMD EPYC), summing to 61 s.", "Our DFT code, r²SCAN single point with band energies, 3 runs (10 atoms, 432 k-points): from 12 s (bands at 7 k-points) to 17 s (bands at 38 k-points) on 4 vCPUs (AMD EPYC), summing to 44 s.", "Gaussian-process model of a hybrid's correction to the bands, 4 runs: 1 to 2 s each on 4 vCPUs (AMD EPYC), summing to 6 s.", "Our DFT code, HSE06 single point with band energies, 3 runs (10 atoms, 72 k-points, light settings): from 3.0 min (bands at 20 k-points) to 4.4 min (bands at 28 k-points) on 16 vCPUs, summing to 11 min.", "BoltzTraP2, band interpolation and Boltzmann transport (10 atoms, 20 bands, 840 irreducible k-points): 40 s on 4 vCPUs (AMD EPYC).", "BoltzTraP2, band interpolation and search for valleys (10 atoms, 20 bands, 840 irreducible k-points): 27 s on 4 vCPUs (AMD EPYC).", "Together these used 3.3 vCPU-hours."]}}